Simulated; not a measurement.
{"formula": "RbNa2BN2", "space_group": "I4/mmm", "property": "relaxed structure and formation energy", "method": {"name": "r²SCAN", "program": "dft", "known_error": "On compounds other than oxides and halides in our tests, it missed measured formation enthalpies by 0.06 eV per atom and volumes by 1.6% on average. Its competing phases and elements may have used any of our builds. Put on one zero, their energies agreed within 0.13 meV per atom in nine of ten, but about one magnetic run in fifty ended in another state."}, "notes": ["A learned potential took the relaxation's first steps, and DFT finished it. No distortion of lower symmetry was looked for, except any that an order of spins or orbitals brings, so the crystal may be unstable against one.", "The hull is built from a list of measured and predicted phases of these elements, in the same method. Most of those were relaxed by a learned potential and then loosely by DFT, which in a few left the potential's cell as it was.", "The formation energy is relative to bcc Rb, bcc Na, α-rhombohedral B and N₂ molecules.", "Our list of phases has no other structure of this formula, so none was compared.", "The gap in r²SCAN is typically 20 to 30% too narrow, by our tests."], "values": {"formation_energy_eV_per_atom": -0.647, "energy_above_hull_meV_per_atom": 0, "cohesive_energy_eV_per_atom": 3.76, "band_gap_eV": 2.58, "gap_is_direct": false, "least_direct_gap_eV": 3.04, "density_g_per_cm3": 3.0, "volume_Å3_per_atom": 15.73, "magnetic_order": "none", "dimensions_of_bonding": 3, "is_polar": false, "nearest_neighbours_Å": {"B–N": 1.35, "Na–N": 2.46, "Rb–B": 3.07}, "neighbours": {"Rb": "4 B at 3.07 Å and 8 Na at 3.31 Å", "Na": "4 N at 2.46 Å, 4 Na at 3.07 Å, 4 Rb at 3.31 Å and 4 B at 3.31 Å", "B": "2 N at 1.35 Å (180° apart) and 4 Rb at 3.07 Å", "N": "1 B at 1.35 Å and 4 Na at 2.46 Å"}, "shortest_distances_of_other_pairs_Å": {"Rb–N": 3.35}, "lowest_mixture_of_other_formulas": [{"formula": "Na3BN2", "space_group": "P2_1/c", "share_of_atoms": 0.667, "formation_energy_eV_per_atom": -0.646, "structure_is_from": "the Materials Project"}, {"formula": "Rb", "share_of_atoms": 0.139}, {"formula": "BN", "space_group": "P6_3/mmc", "share_of_atoms": 0.111, "formation_energy_eV_per_atom": -1.379, "structure_is_from": "the Materials Project"}, {"formula": "RbN2", "space_group": "Cmcm", "share_of_atoms": 0.083, "formation_energy_eV_per_atom": -0.19, "structure_is_from": "Alexandria"}], "energy_above_that_mixture_meV_per_atom": -47}, "structure": {"cell": {"a": 4.344, "c": 10.003}, "sites": [["Rb", "2a", 0, 0, 0], ["Na", "4d", 0, 0.5, 0.25], ["B", "2b", 0, 0, 0.5], ["N", "4e", 0, 0, 0.3655]], "relaxed_in": "r²SCAN", "before_relaxation": {"source": "a calculated one, made by putting other elements into a structure from the Materials Project or the Crystallography Open Database and relaxing it with the learned potential PET-OMat", "space_group": "I4/mmm", "cell": {"a": 4.376, "c": 10.197}, "sites": [["Rb", "2a", 0, 0, 0], ["Na", "4d", 0, 0.5, 0.25], ["B", "2b", 0, 0, 0.5], ["N", "4e", 0, 0, 0.367]]}}, "notes_on_the_results": {"notes": ["Through its 4 N, Na shares edges with 4 Na, and corners with 4 Na (Na–N–Na 124°). That count leaves out Rb and B.", "The relaxed crystal is itself among the listed phases, one from Alexandria.", "No moments survive from a start with parallel spins.", "The band gap is indirect, from a point near k = (0.17, 0, 1) to Γ. The least direct gap lies at Γ. Here k is in the reciprocal axes of the conventional cell."]}, "run_times": {"relaxation_and_ground_state": ["r²SCAN single point, 2 runs (6 atoms): 5 s (400 k-points) and 8 s (128 k-points, spin-polarised) on 4 vCPUs (Intel Xeon).", "r²SCAN relaxation (6 atoms, 128 k-points, 5 steps): 10 s on 4 vCPUs (Intel Xeon).", "r²SCAN single point with band energies, 2 runs (6 atoms, 128 k-points): 4 s (bands at 11 k-points) and 5 s (bands at 61 k-points) on 4 vCPUs (Intel Xeon).", "Together these used 2.1 vCPU-minutes."]}}